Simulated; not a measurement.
{"material": "amorphous SiO₂/largely crystalline HfO₂ with an oxide layer of 75% Ga and 25% Sn", "family": "dipole layers between amorphous silica and largely crystalline hafnia", "design": {"dopant": "Ga", "codopant": "Sn", "share": 25}, "added_cations_1e14_per_cm2": {"Ga": 5.44, "Sn": 1.81}, "method": "Learned potentials made this structure. NEP89 quenched the two films, and PET-MAD relaxed them, and then, with every mass set to 25 u, melted the middle of the stack at 5000 K, held it at 3200 K for 4.5 ps, cooled it to 1400 K in 9 ps and then to 100 K, and relaxed it. r²SCAN at 500 eV (PAW, Γ point, dipole correction) then relaxed it for up to 12 steps, towards 0.12 eV/Å. Atoms tagged 0 stayed where the potentials put them, and those tagged 2 moved as one body. The undoped stacks' and crystalline oxides' values were calculated beforehand in the DFT code, with the same PAW files. A threshold shift is the vacuum step of a blank, which is the same stack with a layer of HfO₂, less this stack's.", "check_against_measurements": "This method missed its check: for six elements, differences between mean shifts were 0.32 V off, where 0.25 was allowed and predicting no change gives 0.44. That supports a large change's direction, and not its size. The other quantities are unchecked. No measured shift was compared for Ga. No measured shift was compared for Sn.", "limits": "There is no silicon channel, gate metal or fixed charge, and the layer was put at the interface by hand. The potentials have no explicit long-range electrostatics. PET-MAD's energies favour large dipoles more than r²SCAN's do, so it probably exaggerates differences between layers. The slab's free faces can set its gap. The melt's height is fixed by an assumed volume for each oxide, which the added thickness mostly repeats.", "note": "This is one small glass. Its step scatters from glass to glass by 0.6 to 1.2 V, depending on the layer, so only the mean of many is a prediction. A state's shares are as the DFT code divides it among the atoms, and another division would give other shares.", "zero_of_the_shifts": "The blank only adds HfO₂ to HfO₂, which should shift nothing, yet its vacuum step lies 0.26 ± 0.05 V from that of the stack with no layer, for an unknown cause. So the zero of these shifts is unsure by about that much, and those from the blank were mostly more negative than the measured ones.", "threshold_shift_of_all_cells_V": {"mean": 0.078, "standard_error": 0.067, "cells": 119, "mean_from_the_stack_with_no_layer": 0.344}, "r2SCAN": {"vacuum_step_hafnia_less_silica_eV": -2.507, "slab_gap_eV": 2.471, "highest_filled_state_shares": {"Si": 0.04, "O": 0.96, "Hf": 0.0, "Ga": 0.0, "Sn": 0.0}, "lowest_empty_state_shares": {"Si": 0.04, "O": 0.58, "Hf": 0.03, "Ga": 0.06, "Sn": 0.3}, "threshold_shift_V": 0.712, "largest_force_left_eV_per_angstrom": 0.074, "dopants": {"Ga": {"effective_coordination_number": 4.2, "oxygen_bond_angstrom": 1.876, "share_of_its_oxygens_on_Si": 0.3, "share_of_its_oxygens_on_Hf": 0.65}, "Sn": {"effective_coordination_number": 4.67, "oxygen_bond_angstrom": 2.038, "share_of_its_oxygens_on_Si": 0.67, "share_of_its_oxygens_on_Hf": 0.22}}, "Si_O_Si_bridges": 40, "oxygens_on_one_Si": 16, "O_O_bonds": 0}, "structure_from_the_learned_potentials": {"cell_angstrom": [10.5, 10.5, 29.0], "elements": "Si O O Si O O Si O O O O O O O O O O O Si Si O Si O O O O Si Si O O Si O O Si Si O Si O Si Si O O O O Si Si O O O O O O O Si Si O O O Si Si Si O O Si O O O Si O O O Si O O O O Hf O O O O Hf O O O O Hf O O O O O O Hf O Hf O O Hf O O O O Hf Hf Hf Hf Hf O Hf Hf Hf Hf O Hf Hf Hf O Hf O O O O Hf O Hf O O O O O O O O O O Hf O O Hf O Hf O O Ga O O Ga O O O Sn Sn O Ga Ga Ga O O O O O O O Ga", "tags": "001001101000110110010000100110111011001001111000011011011100100101110101111211211112112222121222212212221121211121221122111221112212122211222112111111111111111111111", "positions_angstrom": [[9.808, 4.388, 6.197], [6.827, 3.411, 7.991], [9.749, 4.978, 10.213], [0.954, 9.727, 6.644], [6.502, 7.398, 5.648], [5.084, 5.964, 9.479], [2.92, 4.507, 9.365], [2.878, 5.903, 8.553], [8.707, 7.377, 9.998], [0.759, 0.532, 5.658], [5.803, 4.938, 6.2], [9.678, 7.114, 7.652], [5.176, 2.441, 11.676], [5.098, 10.05, 11.215], [9.866, 4.404, 7.812], [3.585, 8.43, 9.696], [9.544, 0.963, 12.348], [4.779, 7.23, 7.485], [6.358, 0.833, 6.632], [9.127, 1.563, 10.868], [8.28, 4.0, 5.802], [10.03, 7.358, 6.089], [0.396, 3.266, 5.704], [7.738, 0.859, 7.531], [6.581, 4.321, 10.41], [0.888, 8.255, 5.963], [6.811, 3.658, 6.394], [9.532, 6.348, 11.006], [2.52, 8.927, 14.355], [4.859, 0.7, 7.348], [10.436, 3.887, 9.245], [2.82, 6.716, 12.764], [4.669, 7.275, 14.528], [3.263, 0.778, 7.783], [5.73, 4.43, 9.061], [2.708, 4.88, 10.954], [3.914, 7.117, 8.828], [10.159, 9.804, 7.666], [6.52, 3.291, 11.618], [6.037, 6.415, 6.843], [4.265, 3.652, 8.81], [7.027, 1.003, 13.459], [4.576, 9.953, 18.523], [1.536, 3.755, 9.011], [1.792, 5.706, 12.015], [0.844, 1.93, 6.509], [7.196, 6.24, 8.002], [6.655, 10.052, 5.651], [10.175, 5.834, 5.522], [2.533, 10.104, 11.689], [9.108, 0.994, 15.047], [2.39, 1.992, 7.072], [0.599, 6.682, 11.422], [3.639, 9.925, 10.513], [7.415, 8.677, 6.045], [8.655, 6.201, 12.358], [10.159, 2.583, 10.197], [3.303, 0.59, 9.398], [9.21, 0.554, 8.178], [8.287, 7.394, 8.42], [8.563, 1.439, 13.577], [6.299, 2.237, 5.788], [8.869, 8.301, 5.401], [3.076, 7.43, 14.182], [10.222, 1.77, 7.709], [6.153, 7.846, 19.559], [7.752, 2.287, 11.246], [5.719, 7.011, 15.695], [7.6, 8.695, 7.688], [8.986, 0.387, 9.768], [2.43, 9.941, 7.312], [8.524, 1.922, 16.307], [8.591, 0.88, 17.611], [4.311, 0.834, 13.958], [6.398, 5.402, 19.856], [6.322, 8.971, 23.588], [4.607, 6.58, 19.368], [9.817, 5.506, 19.949], [2.824, 8.974, 23.59], [9.659, 3.106, 16.442], [7.065, 2.44, 15.823], [0.589, 6.967, 16.15], [9.768, 2.765, 19.712], [4.568, 6.569, 21.585], [5.047, 2.306, 17.682], [9.183, 3.146, 13.686], [4.567, 2.571, 23.162], [9.82, 6.532, 23.546], [1.07, 9.293, 21.776], [2.82, 3.719, 23.599], [3.307, 0.497, 16.555], [6.318, 1.278, 23.532], [2.69, 5.44, 19.939], [2.821, 10.408, 22.056], [1.062, 1.323, 21.576], [6.322, 10.409, 22.059], [4.566, 1.318, 21.576], [9.62, 8.361, 16.261], [9.822, 10.413, 22.062], [9.822, 8.976, 23.594], [1.178, 3.42, 18.333], [4.571, 9.291, 21.77], [8.071, 1.322, 21.58], [4.572, 7.825, 23.166], [1.028, 1.724, 19.526], [8.001, 1.684, 19.515], [1.068, 2.571, 23.166], [9.847, 9.566, 18.087], [6.315, 3.72, 23.589], [1.111, 6.89, 19.464], [8.095, 7.001, 19.543], [9.725, 4.245, 18.249], [8.073, 7.825, 23.167], [0.966, 0.589, 17.685], [6.318, 5.159, 22.065], [2.819, 5.16, 22.072], [2.68, 9.685, 18.113], [6.881, 8.152, 15.906], [1.071, 7.827, 23.171], [9.818, 1.28, 23.537], [6.794, 5.786, 15.33], [2.507, 0.098, 19.857], [6.694, 4.038, 13.052], [9.82, 5.162, 22.073], [8.074, 6.571, 21.584], [5.276, 1.454, 15.808], [9.859, 0.222, 19.845], [6.551, 0.175, 19.815], [8.071, 4.045, 21.779], [8.074, 9.294, 21.774], [1.141, 8.405, 17.637], [2.821, 6.532, 23.542], [4.466, 4.836, 18.185], [2.816, 1.278, 23.527], [1.07, 4.046, 21.784], [6.324, 6.529, 23.537], [6.196, 9.049, 17.798], [3.04, 2.499, 19.672], [4.566, 4.042, 21.774], [8.068, 2.573, 23.166], [9.818, 3.722, 23.598], [4.736, 1.303, 19.463], [6.182, 2.64, 19.992], [1.066, 6.574, 21.588], [2.671, 0.012, 13.451], [9.982, 8.06, 19.581], [7.819, 3.404, 18.265], [1.815, 1.437, 16.138], [8.064, 8.731, 18.319], [1.91, 3.232, 15.755], [1.088, 4.637, 13.044], [0.674, 3.145, 14.23], [8.149, 5.032, 13.85], [2.267, 6.579, 15.303], [2.869, 4.035, 18.699], [5.457, 0.825, 12.453], [6.068, 3.898, 18.62], [6.137, 10.447, 16.41], [5.063, 7.252, 17.218], [0.681, 5.834, 17.744], [8.394, 6.029, 17.798], [9.5, 5.923, 15.149], [2.971, 7.854, 19.218], [1.358, 1.158, 14.276], [8.294, 6.998, 16.215]]}, "structure_after_r2SCAN": {"cell_angstrom": [10.5, 10.5, 29.0], "elements": "Si O O Si O O Si O O O O O O O O O O O Si Si O Si O O O O Si Si O O Si O O Si Si O Si O Si Si O O O O Si Si O O O O O O O Si Si O O O Si Si Si O O Si O O O Si O O O Si O O O O Hf O O O O Hf O O O O Hf O O O O O O Hf O Hf O O Hf O O O O Hf Hf Hf Hf Hf O Hf Hf Hf Hf O Hf Hf Hf O Hf O O O O Hf O Hf O O O O O O O O O O Hf O O Hf O Hf O O Ga O O Ga O O O Sn Sn O Ga Ga Ga O O O O O O O Ga", "tags": "001001101000110110010000100110111011001001111000011011011100100101110101111211211112112222121222212212221121211121221122111221112212122211222112111111111111111111111", "positions_angstrom": [[9.808, 4.388, 6.197], [6.827, 3.411, 7.991], [9.788, 4.925, 10.222], [0.954, 9.727, 6.644], [6.502, 7.398, 5.648], [5.094, 5.958, 9.474], [2.917, 4.491, 9.338], [2.878, 5.903, 8.553], [8.74, 7.339, 9.996], [0.759, 0.532, 5.658], [5.803, 4.938, 6.2], [9.678, 7.114, 7.652], [5.235, 2.352, 11.599], [5.155, 9.971, 11.087], [9.866, 4.404, 7.812], [3.554, 8.421, 9.662], [9.595, 0.802, 12.225], [4.779, 7.23, 7.485], [6.358, 0.833, 6.632], [9.184, 1.511, 10.816], [8.28, 4.0, 5.802], [10.03, 7.358, 6.089], [0.396, 3.266, 5.704], [7.738, 0.859, 7.531], [6.591, 4.296, 10.401], [0.888, 8.255, 5.963], [6.811, 3.658, 6.394], [9.579, 6.309, 10.992], [2.829, 8.804, 14.352], [4.859, 0.7, 7.348], [10.458, 3.856, 9.219], [2.926, 6.652, 12.699], [5.012, 7.184, 14.309], [3.263, 0.778, 7.783], [5.729, 4.419, 9.058], [2.71, 4.803, 10.935], [3.914, 7.117, 8.828], [10.159, 9.804, 7.666], [6.564, 3.223, 11.568], [6.037, 6.415, 6.843], [4.265, 3.652, 8.81], [7.088, 0.914, 13.426], [4.922, 9.672, 18.345], [1.548, 3.737, 8.956], [1.844, 5.633, 12.025], [0.844, 1.93, 6.509], [7.196, 6.24, 8.002], [6.655, 10.052, 5.651], [10.175, 5.834, 5.522], [2.591, 10.037, 11.665], [9.288, 0.713, 14.844], [2.39, 1.992, 7.072], [0.641, 6.615, 11.459], [3.659, 9.895, 10.459], [7.415, 8.677, 6.045], [8.685, 6.13, 12.334], [10.215, 2.535, 10.166], [3.302, 0.596, 9.396], [9.21, 0.554, 8.178], [8.287, 7.394, 8.42], [8.668, 1.297, 13.467], [6.299, 2.237, 5.788], [8.869, 8.301, 5.401], [3.392, 7.316, 14.087], [10.222, 1.77, 7.709], [6.551, 7.549, 19.321], [7.822, 2.247, 11.22], [6.031, 6.877, 15.507], [7.6, 8.695, 7.688], [8.972, 0.338, 9.744], [2.43, 9.941, 7.312], [8.858, 1.668, 16.117], [8.97, 0.614, 17.393], [4.469, 0.694, 13.851], [6.792, 5.091, 19.593], [6.709, 8.637, 23.32], [4.986, 6.322, 19.085], [10.205, 5.188, 19.704], [3.211, 8.64, 23.322], [10.101, 2.793, 16.156], [7.44, 2.299, 15.664], [0.932, 6.676, 15.921], [10.175, 2.472, 19.485], [4.956, 6.234, 21.317], [5.473, 2.119, 17.446], [9.33, 2.961, 13.569], [4.954, 2.237, 22.894], [10.207, 6.198, 23.279], [1.458, 8.959, 21.508], [3.208, 3.385, 23.331], [3.697, 0.418, 16.459], [6.705, 0.944, 23.264], [3.066, 5.123, 19.668], [3.208, 10.074, 21.788], [1.45, 0.989, 21.309], [6.71, 10.075, 21.792], [4.954, 0.984, 21.308], [9.997, 8.091, 16.041], [10.209, 10.078, 21.794], [10.209, 8.642, 23.326], [1.574, 3.105, 18.074], [4.959, 8.957, 21.503], [8.458, 0.988, 21.312], [4.959, 7.491, 22.898], [1.424, 1.414, 19.281], [8.412, 1.407, 19.277], [1.455, 2.236, 22.899], [10.25, 9.26, 17.862], [6.702, 3.385, 23.321], [1.523, 6.608, 19.212], [8.481, 6.72, 19.301], [10.139, 3.974, 18.048], [8.46, 7.491, 22.899], [1.33, 0.306, 17.451], [6.706, 4.825, 21.798], [3.206, 4.826, 21.804], [3.059, 9.416, 17.825], [7.248, 7.962, 15.736], [1.458, 7.493, 22.904], [10.206, 0.946, 23.269], [7.046, 5.598, 15.215], [2.84, -0.219, 19.591], [6.777, 3.904, 13.023], [10.208, 4.828, 21.805], [8.461, 6.237, 21.316], [5.656, 1.266, 15.539], [10.237, -0.076, 19.61], [6.965, -0.136, 19.46], [8.458, 3.711, 21.511], [8.462, 8.96, 21.506], [1.521, 8.103, 17.428], [3.208, 6.198, 23.275], [4.863, 4.59, 17.921], [3.204, 0.943, 23.259], [1.457, 3.712, 21.516], [6.711, 6.195, 23.269], [6.61, 8.897, 17.646], [3.433, 2.214, 19.402], [4.953, 3.708, 21.506], [8.456, 2.239, 22.898], [10.205, 3.388, 23.331], [5.119, 1.056, 19.173], [6.596, 2.343, 19.743], [1.454, 6.239, 21.321], [2.809, -0.111, 13.412], [10.379, 7.75, 19.362], [8.257, 3.118, 18.008], [2.2, 1.35, 16.018], [8.474, 8.445, 18.099], [2.312, 3.128, 15.558], [1.193, 4.574, 13.104], [0.812, 3.023, 14.276], [8.322, 4.822, 13.734], [2.714, 6.422, 15.26], [3.273, 3.751, 18.396], [5.558, 0.723, 12.316], [6.48, 3.62, 18.342], [6.443, 10.248, 16.214], [5.354, 7.119, 17.009], [1.057, 5.537, 17.507], [8.782, 5.752, 17.578], [9.79, 5.619, 14.996], [3.351, 7.571, 19.01], [1.533, 1.03, 14.246], [8.63, 6.777, 16.03]]}, "run_times": ["melt and quench of 2 cells with the learned potential PET-MAD, 64 runs (165 atoms): 4,170 to 7,216 s each on 4 vCPUs (AMD EPYC).", "r²SCAN relaxation, 128 runs (165 atoms): 129 to 1,462 s each on 16 vCPUs (AMD EPYC, Intel Xeon).", "HSE06 single point, 4 runs (165 atoms): 573 to 1,313 s each on 16 vCPUs (AMD EPYC, Intel Xeon)."]}